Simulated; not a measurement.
{"formula": "Ni9SnSi2", "space_group": "P4/mmm", "property": "magnetic moments under pressure", "method": {"name": "r²SCAN, from cells of slightly less and more volume with the shape and atoms relaxed, at 0 K", "program": "dft", "known_error": "In our tests of r²SCAN on three strongly magnetic metals, the net moment's fall with pressure was within 12% of the measured one in two of them, but three times too small in YFe₂, and in 29 crystals whose d ln m/d ln V was 1 or more, another meta-GGA found no magnetic order in half, and typically differed by a factor of two in the rest."}, "notes": ["The values leave out spin–orbit coupling."], "caution": "The crystal's structure or ground state is in some doubt; see the notes after the results.", "values": {"log_moment_slope_with_log_volume": 3.08, "hydrostatic_bulk_modulus_GPa": 218}, "structure": {"cell": {"a": 3.554, "c": 10.562}, "sites": [["Ni", "1a", 0, 0, 0], ["Ni", "2e", 0, 0.5, 0.5], ["Ni", "2g", 0, 0, 0.3412], ["Ni", "4i", 0, 0.5, 0.1837], ["Sn", "1c", 0.5, 0.5, 0], ["Si", "2h", 0.5, 0.5, 0.3399]], "relaxed_in": "r²SCAN", "starting_structure": "a calculated one from the Alexandria database"}, "ground_state": {"method": "r²SCAN", "program": "dft", "energy_above_hull_meV_per_atom": 16, "magnetic_order": "ferromagnetic", "kind_of_order_is_decided_in_this_method": false}, "notes_on_the_results": {"notes": ["With 2% less and more volume (steps of 0.02 in ln V), and the shape and atoms relaxed, in the same magnetic order, the pressure changes by +4.57 and −4.14 GPa, which is a bulk modulus of 218 GPa. Each 1% of volume changes a by 0.33% and c by 0.34%.", "The integral of the spin density's size, which is 0.07 μB per atom, changes by −6.11% when squeezed and by +6.22% when stretched, so d ln m/d ln V is 3.08. The net moment changes by −0.025 and +0.025 μB per formula unit.", "The remaining notes are on the crystal's structure and ground state.", "The magnetic order is undecided, since the lowest states are too close to rank with confidence. DFT often gives a metal weak moments that the real one lacks, so this one's may not be real."]}, "run_times": {"this_property": ["r²SCAN relaxation in a fixed cell, 7 runs (12 atoms, 726 k-points, spin-polarised): from 15 s (1 step) to 40 s (3 steps) on 16 vCPUs (AMD EPYC), summing to 3.1 min."]}}